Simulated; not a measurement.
{"series": "Responses to fields and strains: AlN with 16 X on cation sites, in a cell of 48 formula units, as a film at -2% strain", "what_changes": "the element X", "about": "These values are gathered from the members' own records, and the series may have further members that aren't given here. A pair of members is compared in the methods that have both. The methods disagree on it if two put it in opposite orders, each by more than any stated margin, and it's otherwise too close to tell if one is within that margin. Signs are counted likewise. A percentage is null where the mean size is within the margin. Agreement between methods doesn't show that they're right.", "quantities": [{"quantity": "the wurtzite phase's static permittivity along c", "methods_and_checks": ["DFT, for one domain at 0 K, from structures that the learned potential PET-MAD proposed. Each functional has its own relaxations. Against measurements, the static permittivity of stress-free cells in r²SCAN+rVV10 had errors of −35 to +15% (9 values) in AlN and its alloys."], "members": [{"member": "Sc", "r²SCAN+rVV10": 11.62, "r²SCAN": 11.63, "PBEsol": 12.4, "LDA": 12.21}, {"member": "Y", "r²SCAN+rVV10": 12.6, "r²SCAN": 12.66, "PBEsol": 13.28, "LDA": 13.0}, {"member": "Gd", "r²SCAN+rVV10": 12.75, "r²SCAN": 12.82, "PBEsol": 13.4, "LDA": 13.15}, {"member": "La", "r²SCAN+rVV10": 17.64, "r²SCAN": 17.81, "PBEsol": 18.51, "LDA": 18.28}, {"member": "Lu", "r²SCAN+rVV10": 11.12, "r²SCAN": 11.16, "PBEsol": 11.78, "LDA": 11.54}, {"member": "In", "r²SCAN+rVV10": 10.05, "r²SCAN": 10.12, "PBEsol": 10.72, "LDA": 10.36}], "agreement": {"margin": 0.05, "all methods": {"on_each_member's_sign": {"agree": 6, "disagree": 0}, "on_each_pair's_order": {"agree": 15, "disagree": 0}}, "r²SCAN against r²SCAN+rVV10": {"on_each_member's_sign": {"agree": 6, "disagree": 0}, "on_each_pair's_order": {"agree": 15, "disagree": 0}, "mean_difference": 0.07, "mean_absolute_difference_as_percent_of_the_mean_size": 0.6, "mean_absolute_difference_in_changes_between_members_as_percent_of_their_mean_size": 2.1}, "PBEsol against r²SCAN+rVV10": {"on_each_member's_sign": {"agree": 6, "disagree": 0}, "on_each_pair's_order": {"agree": 15, "disagree": 0}, "mean_difference": 0.718, "mean_absolute_difference_as_percent_of_the_mean_size": 5.7, "mean_absolute_difference_in_changes_between_members_as_percent_of_their_mean_size": 3.4}, "LDA against r²SCAN+rVV10": {"on_each_member's_sign": {"agree": 6, "disagree": 0}, "on_each_pair's_order": {"agree": 15, "disagree": 0}, "mean_difference": 0.46, "mean_absolute_difference_as_percent_of_the_mean_size": 3.6, "mean_absolute_difference_in_changes_between_members_as_percent_of_their_mean_size": 5.1}}}, {"quantity": "the wurtzite phase's e33, in C/m²", "methods_and_checks": ["DFT, for one domain at 0 K, from structures that the learned potential PET-MAD proposed. Each functional has its own relaxations. Against measurements, the constants e of stress-free cells in r²SCAN+rVV10 had errors of −13 to +24% (14 values) in AlN and its alloys."], "members": [{"member": "Sc", "r²SCAN+rVV10": 1.81, "r²SCAN": 1.73, "PBEsol": 1.9, "LDA": 2.04}, {"member": "Y", "r²SCAN+rVV10": 1.65, "r²SCAN": 1.58, "PBEsol": 1.72, "LDA": 1.8}, {"member": "Gd", "r²SCAN+rVV10": 1.31, "r²SCAN": 1.25, "PBEsol": 1.39, "LDA": 1.45}, {"member": "La", "r²SCAN+rVV10": 0.76, "r²SCAN": 0.66, "PBEsol": 0.88, "LDA": 0.96}, {"member": "Lu", "r²SCAN+rVV10": 1.59, "r²SCAN": 1.52, "PBEsol": 1.64, "LDA": 1.71}, {"member": "In", "r²SCAN+rVV10": 1.0, "r²SCAN": 0.95, "PBEsol": 0.99, "LDA": 1.05}], "agreement": {"margin": 0.015, "all methods": {"on_each_member's_sign": {"agree": 6, "disagree": 0}, "on_each_pair's_order": {"agree": 15, "disagree": 0}}, "r²SCAN against r²SCAN+rVV10": {"on_each_member's_sign": {"agree": 6, "disagree": 0}, "on_each_pair's_order": {"agree": 15, "disagree": 0}, "mean_difference": -0.0717, "mean_absolute_difference_as_percent_of_the_mean_size": 5.3, "mean_absolute_difference_in_changes_between_members_as_percent_of_their_mean_size": 4.1}, "PBEsol against r²SCAN+rVV10": {"on_each_member's_sign": {"agree": 6, "disagree": 0}, "on_each_pair's_order": {"agree": 15, "disagree": 0}, "mean_difference": 0.0667, "mean_absolute_difference_as_percent_of_the_mean_size": 5.2, "mean_absolute_difference_in_changes_between_members_as_percent_of_their_mean_size": 10.4}, "LDA against r²SCAN+rVV10": {"on_each_member's_sign": {"agree": 6, "disagree": 0}, "on_each_pair's_order": {"agree": 15, "disagree": 0}, "mean_difference": 0.148, "mean_absolute_difference_as_percent_of_the_mean_size": 11.0, "mean_absolute_difference_in_changes_between_members_as_percent_of_their_mean_size": 15.4}}}, {"quantity": "the wurtzite phase's d33 with its plane clamped, in pm/V", "methods_and_checks": ["DFT, for one domain at 0 K, from structures that the learned potential PET-MAD proposed. Each functional has its own relaxations. Against measurements, the constants d of stress-free cells in r²SCAN+rVV10 had errors of −22 to +28% (9 values) in AlN and its alloys."], "members": [{"member": "Sc", "r²SCAN+rVV10": 6.85, "r²SCAN": 6.45, "PBEsol": 7.88, "LDA": 8.3}, {"member": "Y", "r²SCAN+rVV10": 6.4, "r²SCAN": 6.15, "PBEsol": 7.2, "LDA": 7.22}, {"member": "Gd", "r²SCAN+rVV10": 4.89, "r²SCAN": 4.7, "PBEsol": 5.54, "LDA": 5.53}, {"member": "La", "r²SCAN+rVV10": 3.1, "r²SCAN": 2.79, "PBEsol": 3.69, "LDA": 3.8}, {"member": "Lu", "r²SCAN+rVV10": 5.88, "r²SCAN": 5.65, "PBEsol": 6.56, "LDA": 6.56}, {"member": "In", "r²SCAN+rVV10": 2.64, "r²SCAN": 2.53, "PBEsol": 2.77, "LDA": 2.77}], "agreement": {"margin": 0.05, "all methods": {"on_each_member's_sign": {"agree": 6, "disagree": 0}, "on_each_pair's_order": {"agree": 15, "disagree": 0}}, "r²SCAN against r²SCAN+rVV10": {"on_each_member's_sign": {"agree": 6, "disagree": 0}, "on_each_pair's_order": {"agree": 15, "disagree": 0}, "mean_difference": -0.248, "mean_absolute_difference_as_percent_of_the_mean_size": 5.0, "mean_absolute_difference_in_changes_between_members_as_percent_of_their_mean_size": 5.7}, "PBEsol against r²SCAN+rVV10": {"on_each_member's_sign": {"agree": 6, "disagree": 0}, "on_each_pair's_order": {"agree": 15, "disagree": 0}, "mean_difference": 0.647, "mean_absolute_difference_as_percent_of_the_mean_size": 13.0, "mean_absolute_difference_in_changes_between_members_as_percent_of_their_mean_size": 16.2}, "LDA against r²SCAN+rVV10": {"on_each_member's_sign": {"agree": 6, "disagree": 0}, "on_each_pair's_order": {"agree": 15, "disagree": 0}, "mean_difference": 0.737, "mean_absolute_difference_as_percent_of_the_mean_size": 14.9, "mean_absolute_difference_in_changes_between_members_as_percent_of_their_mean_size": 22.4}}}, {"quantity": "the wurtzite phase's thickness coupling kt², in %", "methods_and_checks": ["DFT, for one domain at 0 K, from structures that the learned potential PET-MAD proposed. Each functional has its own relaxations. Against measurements, the coupling of stress-free cells in r²SCAN+rVV10 had errors of −4 to +94% (7 values) in AlN and its alloys."], "members": [{"member": "Sc", "r²SCAN+rVV10": 10.8, "r²SCAN": 9.7, "PBEsol": 12.0, "LDA": 13.5}, {"member": "Y", "r²SCAN+rVV10": 8.6, "r²SCAN": 8.0, "PBEsol": 9.5, "LDA": 10.1}, {"member": "Gd", "r²SCAN+rVV10": 5.4, "r²SCAN": 4.9, "PBEsol": 6.1, "LDA": 6.4}, {"member": "La", "r²SCAN+rVV10": 1.5, "r²SCAN": 1.2, "PBEsol": 1.9, "LDA": 2.2}, {"member": "Lu", "r²SCAN+rVV10": 8.7, "r²SCAN": 8.0, "PBEsol": 9.3, "LDA": 9.9}, {"member": "In", "r²SCAN+rVV10": 2.9, "r²SCAN": 2.6, "PBEsol": 2.8, "LDA": 3.1}], "agreement": {"margin": 0.15, "all methods": {"on_each_member's_sign": {"agree": 6, "disagree": 0}, "on_each_pair's_order": {"agree": 14, "disagree": 0, "too_close_to_tell": 1}}, "r²SCAN against r²SCAN+rVV10": {"on_each_member's_sign": {"agree": 6, "disagree": 0}, "on_each_pair's_order": {"agree": 14, "disagree": 0, "too_close_to_tell": 1}, "mean_difference": -0.583, "mean_absolute_difference_as_percent_of_the_mean_size": 9.2, "mean_absolute_difference_in_changes_between_members_as_percent_of_their_mean_size": 7.9}, "PBEsol against r²SCAN+rVV10": {"on_each_member's_sign": {"agree": 6, "disagree": 0}, "on_each_pair's_order": {"agree": 14, "disagree": 0, "too_close_to_tell": 1}, "mean_difference": 0.617, "mean_absolute_difference_as_percent_of_the_mean_size": 10.3, "mean_absolute_difference_in_changes_between_members_as_percent_of_their_mean_size": 12.1}, "LDA against r²SCAN+rVV10": {"on_each_member's_sign": {"agree": 6, "disagree": 0}, "on_each_pair's_order": {"agree": 14, "disagree": 0, "too_close_to_tell": 1}, "mean_difference": 1.22, "mean_absolute_difference_as_percent_of_the_mean_size": 19.3, "mean_absolute_difference_in_changes_between_members_as_percent_of_their_mean_size": 22.5}}}, {"quantity": "the wurtzite phase's C33, in GPa", "methods_and_checks": ["DFT, for one domain at 0 K, from structures that the learned potential PET-MAD proposed. Each functional has its own relaxations. Against measurements, the stiffness of stress-free cells in r²SCAN+rVV10 had errors of −16 to +14% (19 values) in AlN and its alloys."], "members": [{"member": "Sc", "r²SCAN+rVV10": 265.0, "r²SCAN": 268.0, "PBEsol": 241.0, "LDA": 246.0}, {"member": "Y", "r²SCAN+rVV10": 257.0, "r²SCAN": 257.0, "PBEsol": 239.0, "LDA": 249.0}, {"member": "Gd", "r²SCAN+rVV10": 268.0, "r²SCAN": 266.0, "PBEsol": 250.0, "LDA": 262.0}, {"member": "La", "r²SCAN+rVV10": 244.0, "r²SCAN": 236.0, "PBEsol": 239.0, "LDA": 253.0}, {"member": "Lu", "r²SCAN+rVV10": 270.0, "r²SCAN": 270.0, "PBEsol": 250.0, "LDA": 261.0}, {"member": "In", "r²SCAN+rVV10": 379.0, "r²SCAN": 376.0, "PBEsol": 359.0, "LDA": 379.0}], "agreement": {"margin": 1.5, "all methods": {"on_each_member's_sign": {"agree": 6, "disagree": 0}, "on_each_pair's_order": {"agree": 10, "disagree": 4, "too_close_to_tell": 1}}, "r²SCAN against r²SCAN+rVV10": {"on_each_member's_sign": {"agree": 6, "disagree": 0}, "on_each_pair's_order": {"agree": 14, "disagree": 1}, "mean_difference": -1.67, "mean_absolute_difference_as_percent_of_the_mean_size": 1.0, "mean_absolute_difference_in_changes_between_members_as_percent_of_their_mean_size": 9.2}, "PBEsol against r²SCAN+rVV10": {"on_each_member's_sign": {"agree": 6, "disagree": 0}, "on_each_pair's_order": {"agree": 13, "disagree": 0, "too_close_to_tell": 2}, "mean_difference": -17.5, "mean_absolute_difference_as_percent_of_the_mean_size": 6.2, "mean_absolute_difference_in_changes_between_members_as_percent_of_their_mean_size": 14.4}, "LDA against r²SCAN+rVV10": {"on_each_member's_sign": {"agree": 6, "disagree": 0}, "on_each_pair's_order": {"agree": 11, "disagree": 3, "too_close_to_tell": 1}, "mean_difference": -5.5, "mean_absolute_difference_as_percent_of_the_mean_size": 3.0, "mean_absolute_difference_in_changes_between_members_as_percent_of_their_mean_size": 23.6}}}]}